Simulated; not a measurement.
{"formula": "NbNiP", "space_group": "Pnma", "property": "Seebeck coefficient against doping and temperature", "of": {"carriers": "holes"}, "method": {"name": "Boltzmann equation at a constant relaxation time, on r²SCAN's bands with spin–orbit coupling", "program": "The DFT code and BoltzTraP2 26.3.1", "known_error": "In our tests on six undoped semimetals at 300 K, it had the wrong sign in four, and missed the measured coefficients by 9 to 177 μV/K. In later tests with the DFT code on ScAs and WSi₂, whose bands overlap by over 1 eV, it had the right signs, and missed their small coefficients by up to 7 μV/K. Our only test on a doped crystal whose bands overlap by over 0.1 eV in r²SCAN was Cu₃SbSe₄, which is really a semiconductor, and there it missed measured coefficients by up to 340 μV/K."}, "notes": ["BoltzTraP2 interpolated the bands from 827 k-points that symmetry leaves distinct, and misses further points near the edges by about 12 meV.", "Each mass is that of one parabolic band with as many holes and the same conductivity or Seebeck coefficient. Those are of the holes alone, and count the undoped crystal's own among them.", "The values without an axis are for grains of all orientations side by side.", "While one sign of carrier conducts, the coefficient depends on how the relaxation time changes with energy, and not on its length. The second set of values has scattering in proportion to the density of states, which in doped crystals missed measurements by more, nearly always falling short, and sometimes had the wrong sign. Among undoped semimetals it had the measured sign in CoSi, NbP, NbAs, TaAs and ScAs, but on r²SCAN's bands not in Fe₂VAl.", "Doping only moves the Fermi level in the static crystal's bands, which is crude at 10²¹ per cm³. Phonon drag and polarons are left out, and whether the crystal can be so doped or so heated isn't calculated."], "caution": "Some of these results are doubtful; see the notes after them.", "structure": {"cell": {"a": 6.115, "b": 3.577, "c": 7.057}, "sites": [["Nb", "4c", 0.0209, 0.25, 0.1667], ["Ni", "4c", 0.1508, 0.25, 0.5684], ["P", "4c", 0.2842, 0.25, 0.8791]], "relaxed_in": "r²SCAN", "starting_structure": "a calculated one from the Materials Project"}, "values": {"seebeck_coefficient_microvolt_per_K": null}, "ground_state": {"method": "r²SCAN", "program": "dft", "energy_above_hull_meV_per_atom": 0, "magnetic_order": "none"}, "notes_on_the_results": {"notes": ["The interpolation misses further points near the edges by about 12 meV, which is more than our check allows. So the figures are only a guide, and aren't counted as this crystal's values.", "The undoped crystal's own electrons and holes change the coefficient by 10 μV/K or more up to 10²¹ per cm³ at 300 K, up to 10²¹ at 600 K and up to 10²¹ at 900 K, and the second set's often at heavier doping and lower temperature too. Those values, of which some even have their sign reversed, hang on the overlap, and on giving electrons and holes the same relaxation time. r²SCAN can close a real gap.", "The bands have an overlap of 0.35 eV, against an overlap of 0.39 eV without spin–orbit coupling. A narrow gap or an overlap can change much with the method, and these results with it.", "Within 0.3 eV of their top, the valence bands have maxima at a point near k = (0.12, 0, 0.27) (2 valleys), at a point near k = (0.43, 0, 0.27) (4 valleys, 0.05 eV lower), at a point near k = (0.23, 0.37, 0) (4 valleys, 0.06 eV lower), at a point near k = (0, 0.22, 0.47) (2 valleys, shared by 2 bands, 0.06 eV lower) and further off at other points. Here k is in the reciprocal axes of the conventional cell. Valleys with a barrier of under 15 meV between them count as one.", "If the real crystal has a gap, even HSE06 may leave it too narrow or closed, since the structure was relaxed without one, which can move the bonds that set it.", "The undoped values hang on the overlap, and the coefficient above all on the assumption that electrons and holes have the same relaxation time. At 300 and 600 K the two sets disagree even in its sign, so the bands alone don't settle it.", "The highest power factor is sought among the dopings of 10¹⁷ to 10²¹ per cm³ that give the coefficient the carriers' own sign, and leave the Fermi level within 0.5 eV of the overlap. At 300, 600 and 900 K it is still rising at one of those limits. At 300, 600 and 900 K its coefficient is under 100 μV/K in size, so the carriers' own conduction of heat would leave a poor thermoelectric."]}, "run_times": {"this_property": ["r²SCAN+SOC single point with band energies, 7 runs (12 atoms, 320 k-points): from 26 s (bands at 60 k-points) to 45 s (bands at 130 k-points) on 16 vCPUs (AMD EPYC), summing to 4.6 min.", "BoltzTraP2, band interpolation and Boltzmann transport (12 atoms, 14 bands, 827 irreducible k-points): 30 s on 4 vCPUs (Intel Xeon).", "BoltzTraP2, band interpolation and search for valleys (12 atoms, 14 bands, 827 irreducible k-points): 26 s on 4 vCPUs (Intel Xeon).", "Together these used 77 vCPU-minutes."]}}